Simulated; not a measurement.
{"formula": "LaCuAu", "space_group": "P-6m2", "property": "Bader charges", "method": {"name": "r²SCAN, with Bader's analysis of the density", "program": "our DFT code", "known_error": "In our tests on over 100 crystals, our DFT code's and VASP's mean charges of an element differed by 0.01 e in the median, and by about 0.3 e at most, in perchlorates, where our DFT code's match a calculation with all the electrons."}, "notes": ["A Bader charge is not an oxidation state: in a salt it's usually smaller, and in an alloy it also counts how the atoms share the space.", "Our own script averages the atoms' charges, and gives any maximum of the density on a bond between two like atoms of a non-metal or metalloid to those atoms.", "Electrons between the atoms, as in an electride, count as an atom's unless the density has a maximum there.", "The values leave out spin–orbit coupling."], "values": {"mean_charges_e": {"La": 1.58, "Cu": -0.37, "Au": -1.21}, "mean_basin_volumes_Å3": {"La": 22.2, "Cu": 18.4, "Au": 27.2}}, "structure": {"cell": {"a": 4.496, "c": 3.87}, "sites": [["La", "1a", 0, 0, 0], ["Cu", "1d", "1/3", "2/3", 0.5], ["Au", "1f", "2/3", "1/3", 0.5]], "relaxed_in": "r²SCAN", "starting_structure": "a calculated one from the Alexandria database"}, "ground_state": {"method": "r²SCAN", "program": "our DFT code", "energy_above_hull_meV_per_atom": 5, "magnetic_order": "none"}, "run_times": {"this_property": ["Our DFT code, r²SCAN single point with Bader charges (3 atoms, 3,825 k-points): 21 s on 4 vCPUs (AMD EPYC)."]}}